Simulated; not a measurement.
{"material": "amorphous Si₅₉B₃₂Al₉ oxynitride with 6% N", "family": "silicate glasses and oxynitrides", "design": {"base": "Si", "second": "B", "second_percent": 32, "third": "Al", "third_percent": 9, "fourth": null, "fourth_percent": 0, "nitrogen": 6}, "nominal_atomic_percent": {"Al": 3.28, "B": 11.67, "N": 3.81, "O": 59.73, "Si": 21.51}, "method": "One cell of this glass, which learned potentials quenched from the melt and DFT then relaxed. One cell's values scatter about the glass's. Springs kept the hot anions from pairing. So fast a quench leaves more disorder than a real glass has, and the composition may really crystallise or unmix. VASP then calculated the cells in r²SCAN+rVV10 at one k-point, without spin. A cell counts as relaxed if no force is over 0.15 eV/Å. A learned potential proposes how the ions follow a strain or a field, and directions in which it slides are pinned. That can leave one cell's modulus a fifth too high. The moduli are Voigt's averages, an upper bound. Neighbours are counted within 1.32 times the cation's usual distance to its three nearest anions, and their means are over the cations. The mean bond length averages each kind of bond's median. The formation energy is from the elements' crystals and molecules, whose runs had their own cutoff and k-meshes, with no correction. The electrons' responses are plain r²SCAN's. The spectrum is of independent electrons on a finer mesh, with the empty bands raised by HSE06's shift. Tauc's line is fitted where α is 30,000 to 200,000 per cm, and no gap is given where it ends well below the cells' lowest transitions. The index is at 633 nm, from ε∞ in a finite field, with that spectrum's dispersion.", "check_against_measurements": {"summary": "Against measurements on dense films and bulk glasses of oxides and oxynitrides, this method's mean error, and its root-mean-square error in a change, were: density 1% low and 5% (45 cases); Young's modulus 18% low and 21% (29 cases); index 1% high and 3% (34 cases); dielectric constant κ 3% low and 37% (76 cases); Tauc gap 13% low and 23% (31 cases, and 1 with no value). Over amorphous materials of all sorts, they were 1% high and 2% for 50 bond lengths, and 1% high and 13% for 53 coordination numbers. No formation energy or thermal conductivity was compared.", "properties": {"density": {"bar": "met", "least_change_taken_as_resolved": "12%"}, "Young's modulus": {"bar": "missed, with an error in a change of 21% (23% among films), against a bar of 11% and 64% for predicting no change", "least_change_taken_as_resolved": "26%"}, "refractive index": {"bar": "missed, with an error in a change of 4.1% among films, against a bar of 3.5% and 19% for predicting no change", "least_change_taken_as_resolved": "7%"}, "dielectric constant κ": {"bar": "missed, with an error in a change of 37% (45% among films), against a bar of 15% and 90% for predicting no change", "least_change_taken_as_resolved": "57%"}, "Tauc gap": {"bar": "missed, with an error in a change of 23%, against a bar of 9% and 39% for predicting no change", "least_change_taken_as_resolved": "26%"}, "mean bond length": {"bar": "missed, with an error in a change of 2.7% among films, against a bar of 2% and 22% for predicting no change", "least_change_taken_as_resolved": "4%"}, "mean coordination number": {"bar": "missed, with an error in a change of 13% (15% among films), against a bar of 10% and 69% for predicting no change", "least_change_taken_as_resolved": "17%"}}}, "caution": "Some of these results are doubtful; see the notes after them.", "atoms_in_the_cell": {"Al": 3, "B": 11, "N": 4, "O": 59, "Si": 22}, "density_g_per_cm3": 2.176, "youngs_modulus_gpa": 53.868, "mean_coordination": 3.639, "mean_bond_length_angstrom": 1.574, "formation_energy_ev_per_atom": -2.717, "bulk_modulus_gpa": 33.684, "shear_modulus_gpa": 21.836, "failures": [], "structure_from_the_learned_potential": {"cubic_cell_side_angstrom": 11.141, "positions_angstrom": {"Al": [[6.082, 6.63, 10.405], [0.435, 0.047, 6.898], [7.493, 9.427, 2.553]], "B": [[6.669, 5.565, 7.663], [9.868, 0.924, 5.616], [7.567, 4.693, 4.108], [2.765, 1.683, 6.171], [4.848, 10.406, 2.208], [9.075, 1.702, 7.823], [5.764, 2.157, 0.013], [7.984, 2.65, 1.138], [5.667, 9.274, 0.238], [5.526, 4.859, 5.571], [7.223, 5.93, 1.781]], "N": [[10.04, 1.299, 7.05], [7.262, 5.32, 2.899], [5.277, 8.37, 10.411], [6.764, 6.574, 8.709]], "O": [[8.981, 1.463, 4.749], [9.585, 4.672, 9.272], [10.978, 9.075, 3.828], [8.452, 8.33, 9.934], [4.885, 10.21, 0.875], [1.646, 11.136, 3.658], [11.066, 6.754, 2.663], [7.07, 9.373, 0.747], [10.283, 4.894, 6.702], [8.009, 1.956, 8.495], [1.327, 2.419, 0.603], [3.412, 1.513, 4.956], [0.417, 8.782, 10.35], [2.766, 9.248, 9.274], [5.563, 5.386, 6.86], [6.604, 4.275, 5.008], [10.758, 11.096, 5.33], [7.607, 8.971, 7.577], [1.498, 4.55, 2.28], [3.699, 6.881, 8.75], [9.796, 6.905, 4.912], [9.614, 10.117, 0.371], [8.699, 2.311, 2.241], [1.957, 4.862, 8.138], [7.781, 11.044, 2.968], [5.8, 1.557, 9.904], [0.667, 0.203, 10.489], [1.982, 0.716, 6.664], [6.314, 0.119, 7.689], [4.912, 9.048, 7.808], [7.727, 10.894, 9.873], [0.786, 9.906, 1.588], [4.677, 2.867, 0.381], [7.788, 4.823, 7.377], [8.455, 3.605, 0.261], [1.607, 2.342, 9.088], [6.817, 1.991, 0.872], [0.468, 9.872, 7.963], [3.647, 9.964, 4.817], [1.187, 7.35, 8.295], [5.077, 5.328, 10.804], [9.307, 6.947, 7.916], [2.993, 2.848, 6.834], [6.151, 9.61, 5.568], [10.357, 0.404, 2.744], [8.88, 4.467, 4.492], [0.386, 4.953, 4.52], [4.124, 0.238, 2.754], [10.359, 2.323, 10.155], [2.407, 6.495, 3.727], [2.598, 4.582, 11.094], [11.031, 4.558, 0.249], [5.605, 9.446, 3.036], [8.678, 8.241, 2.89], [4.349, 5.024, 4.879], [2.735, 6.634, 6.306], [4.64, 7.554, 4.671], [7.157, 6.599, 0.685], [3.973, 3.57, 9.124]], "Si": [[0.326, 10.423, 3.081], [3.5, 6.394, 4.914], [9.84, 3.813, 10.588], [4.971, 9.099, 4.608], [8.291, 9.677, 10.744], [9.262, 5.326, 7.856], [2.602, 3.383, 8.302], [10.085, 7.755, 3.548], [8.925, 1.003, 3.172], [1.051, 5.727, 3.27], [10.082, 5.301, 5.146], [8.012, 7.698, 8.502], [6.899, 0.825, 9.012], [6.235, 9.707, 7.188], [1.334, 4.041, 0.787], [4.087, 4.125, 10.645], [0.751, 1.796, 10.356], [1.201, 8.84, 8.927], [2.406, 6.385, 7.865], [3.157, 0.191, 4.083], [0.108, 10.043, 0.152], [4.143, 8.411, 9.1]]}}, "structure_relaxed_by_dft": {"cubic_cell_side_angstrom": 11.152, "positions_angstrom": {"Al": [[6.115, 6.635, 10.405], [0.426, 0.056, 6.919], [7.489, 9.44, 2.573]], "B": [[6.675, 5.582, 7.655], [9.856, 0.917, 5.659], [7.579, 4.68, 4.069], [2.758, 1.694, 6.165], [4.845, 10.422, 2.206], [9.094, 1.706, 7.87], [5.764, 2.166, 0.024], [7.996, 2.671, 1.165], [5.679, 9.272, 0.247], [5.53, 4.87, 5.56], [7.269, 5.899, 1.732]], "N": [[10.069, 1.326, 7.091], [7.279, 5.258, 2.837], [5.295, 8.364, 10.433], [6.781, 6.59, 8.699]], "O": [[8.966, 1.458, 4.786], [9.57, 4.658, 9.265], [10.979, 9.074, 3.835], [8.465, 8.345, 9.937], [4.905, 10.22, 0.876], [1.626, 11.146, 3.687], [11.064, 6.762, 2.671], [7.088, 9.365, 0.767], [10.295, 4.884, 6.698], [8.019, 1.945, 8.539], [1.333, 2.441, 0.599], [3.415, 1.518, 4.953], [0.439, 8.796, 10.378], [2.782, 9.256, 9.294], [5.565, 5.397, 6.856], [6.612, 4.301, 4.989], [10.723, 11.076, 5.376], [7.631, 8.98, 7.576], [1.499, 4.58, 2.262], [3.71, 6.882, 8.768], [9.793, 6.891, 4.915], [9.629, 10.128, 0.372], [8.699, 2.319, 2.273], [1.963, 4.875, 8.153], [7.773, 11.06, 2.979], [5.804, 1.544, 9.933], [0.667, 0.214, 10.514], [1.959, 0.73, 6.64], [6.328, 0.114, 7.705], [4.932, 9.048, 7.83], [7.717, 10.889, 9.902], [0.782, 9.927, 1.605], [4.667, 2.873, 0.381], [7.799, 4.846, 7.359], [8.488, 3.615, 0.282], [1.61, 2.351, 9.096], [6.824, 2.029, 0.877], [0.483, 9.897, 7.99], [3.645, 9.98, 4.824], [1.2, 7.37, 8.303], [5.114, 5.321, 10.781], [9.334, 6.952, 7.919], [2.987, 2.858, 6.836], [6.149, 9.617, 5.578], [10.348, 0.403, 2.775], [8.894, 4.457, 4.469], [0.388, 4.949, 4.514], [4.101, 0.23, 2.749], [10.372, 2.33, 10.158], [2.397, 6.515, 3.738], [2.615, 4.607, 11.094], [11.06, 4.575, 0.209], [5.605, 9.469, 3.046], [8.667, 8.248, 2.908], [4.343, 5.033, 4.875], [2.748, 6.649, 6.317], [4.637, 7.568, 4.665], [7.219, 6.587, 0.639], [3.978, 3.566, 9.129]], "Si": [[0.31, 10.433, 3.102], [3.498, 6.407, 4.918], [9.851, 3.824, 10.59], [4.969, 9.116, 4.611], [8.299, 9.678, 10.773], [9.277, 5.33, 7.849], [2.604, 3.392, 8.306], [10.078, 7.757, 3.559], [8.916, 1.01, 3.204], [1.046, 5.74, 3.27], [10.088, 5.285, 5.138], [8.037, 7.706, 8.504], [6.9, 0.815, 9.036], [6.249, 9.712, 7.199], [1.347, 4.065, 0.769], [4.102, 4.133, 10.648], [0.757, 1.805, 10.367], [1.216, 8.857, 8.946], [2.418, 6.398, 7.878], [3.144, 0.194, 4.085], [0.116, 10.06, 0.162], [4.159, 8.413, 9.125]]}}, "notes_on_the_results": {"known_limit": "Over the 6 cells of amorphous Si₅₉B₃₂Al₉ oxynitride with 6% N, 7 of the 69 B atoms have only two neighbours. The learned potential's fast quench often leaves such atoms, so boron's coordination here, and the properties that depend on it, needn't be a real glass's."}, "run_times": ["melt and quench on the learned potential PET-MAD-S 1.6 (with VASP's single points, to correct its pressure), 6 runs (96 to 101 atoms): 6,522 to 7,280 s each on 4 vCPUs (AMD EPYC).", "r²SCAN+rVV10 relaxation in VASP, 6 runs (96 to 101 atoms): 313 to 980 s each on 16 vCPUs (AMD EPYC, Intel Xeon).", "r²SCAN response to a field in VASP, 4 runs (96 to 101 atoms): 774 to 1,510 s each on 16 vCPUs (AMD EPYC, Intel Xeon).", "r²SCAN response to a field in VASP (again, by damped steps, as the Born charges had missed their sum rule), 2 runs (96 to 99 atoms): 952 to 3,170 s each on 16 vCPUs (AMD EPYC, Intel Xeon).", "r²SCAN+rVV10 force constants in VASP, 4 runs (96 to 101 atoms): 560 to 815 s each on 16 vCPUs (AMD EPYC).", "r²SCAN+rVV10 elastic constants in VASP, 6 runs (96 to 101 atoms): 659 to 954 s each on 16 vCPUs (AMD EPYC, Intel Xeon).", "HSE06 levels in VASP, 4 runs (96 to 101 atoms): 88 to 430 s each on 16 vCPUs (AMD EPYC, Intel Xeon).", "r²SCAN optical spectrum in VASP, 4 runs (96 to 101 atoms): 338 to 856 s each on 16 vCPUs (AMD EPYC, Intel Xeon)."]}